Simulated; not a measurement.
{"formula": "AgVBr6", "space_group": "R-3", "property": "refractive index and optical absorption", "method": {"name": "r²SCAN+rVV10 by independent particles, moved to HSE06's gap, without excitons, local fields, phonons or spin–orbit coupling", "program": "dft", "known_error": "In our tests on 54 crystals with direct gaps over 1.2 eV, it missed the refractive index measured below the gap by 3% on average, while Abbe numbers were about a quarter too high, and absorption near the edge was often only half the measured."}, "notes": ["The onsets share the error of HSE06's gap. In our tests on nine compounds of Cu with an early transition metal, HSE06 was usually too wide, by 0.3 eV on average, and in two such oxides of Ag it was within 0.25.", "Coordinates of k are in the reciprocal axes of the conventional cell.", "The remaining notes are on the crystal's structure and ground state.", "r²SCAN+rVV10 puts Cu's and Ag's filled d levels too high, so such a compound's gap is typically 1 to 2 eV too narrow, and can close."], "caution": "Some of these results are doubtful; see the notes after them.", "values": {"refractive_index_at_long_wavelengths": 3.95, "electronic_permittivity": 15.6, "refractive_index_at_589_nm": 1.58, "refractive_index_at_589_nm_by_polarisation": {"across c": 1.76, "along c": 1.18}, "birefringence_at_long_wavelengths": 0.339, "birefringence_at_589_nm": 0.579, "abbe_number": null, "onset_of_direct_absorption_at_1_per_μm_eV": 0.9, "onset_above_band_gap_eV": 0.05, "onset_of_direct_absorption_at_10_per_μm_eV": 0.97, "direct_absorption_at_589_nm_per_μm": 47, "efficiency_of_an_ideal_solar_cell_0.5_μm_thick_by_direct_absorption_percent": 26.9}, "structure": {"cell": {"a": 6.396, "c": 17.61}, "sites": [["Ag", "3a", 0, 0, 0], ["V", "3b", 0, 0, 0.5], ["Br", "18f", 0.0225, 0.3238, 0.4212]], "relaxed_in": "r²SCAN+rVV10", "starting_structure": "a calculated one from the Alexandria database"}, "ground_state": {"method": "r²SCAN+rVV10", "program": "dft", "energy_above_hull_meV_per_atom": 40, "magnetic_order": "none"}, "notes_on_the_results": {"notes": ["Every transition is moved up by 0.53 eV, which makes the least direct gap 0.90 eV, as in HSE06. The band gap in HSE06 is 0.85 eV, and without phonons nothing is absorbed between the two.", "The transition across r²SCAN+rVV10's least direct gap, at the zone-boundary point k = (0.5, 0, 0.5), is weak: its Kane energy 2|p|²/m is 0.35 eV, as a mean over polarisations (0.48 across c and 0.07 along c). The first transition at that point whose mean Kane energy is 1 eV or more lies 2.10 eV higher. But absorption is strong just above that gap, so the transition across the least direct gap doesn't describe the edge.", "The polarisations' onsets lie close together: their spread, from where one reaches 1 per μm to where all do, is 0.02 eV.", "Up to 8 eV, the mean ε₂, smoothed by 0.1 eV, has 5 peaks, of which the lowest in energy and the most prominent are 30 at 1.2 eV, 5.5 at 3.1 eV, 3.4 at 5.0 eV and 2.6 at 6.7 eV.", "Light of 589 nm lies above the direct gap, so the index there is the real part of a complex one, which we haven't tested and which can change fast with the wavelength. The mean index doesn't rise from 656 nm to 486, where it is 2.14 and 1.32, so it has no Abbe number.", "Sunlight (AM1.5G) offers 52.4 mA/cm² above the band gap of 0.85 eV, of which a film 500 nm thick on a mirror, with no reflection at its front, absorbs 52.0. With only the radiative loss of a perfect absorber with that gap, a film's efficiency would be 26.9%. That is as uncertain as the absorption near the edge.", "The shift exceeds the gap that it corrects, so the strength of the absorption near the edge is uncertain."]}, "run_times": {"this_property": ["HSE06 single point with band energies, 2 runs (8 atoms, 81 k-points): 16 s (bands at 5 k-points) and 29 s (bands at 7 k-points) on 16 vCPUs.", "HSE06 single point (8 atoms, 81 k-points): 14 s on 16 vCPUs (Intel Xeon).", "r²SCAN+rVV10 single point with independent-particle optics (8 atoms, 196 k-points, 81 bands, k·p interpolation between the k-points): 69 s on 4 vCPUs (Intel Xeon).", "r²SCAN+rVV10 single point with independent-particle optics (8 atoms, 196 k-points, 1 k-point for the optics, 16 empty bands): 45 s on 4 vCPUs (Intel Xeon).", "Together these used 23 vCPU-minutes."]}}